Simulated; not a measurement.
{"material": "ZrO2 with Ti on 6.25% of the cation sites, as a (111) film at -3% biaxial strain", "wanted": "its permittivity, stiffness and piezoelectric constants", "series": ["Fluorite oxides with 2 Ti on cation sites, in a cell of 32 formula units, as a (111) film at -3% strain: the host changes", "ZrO2 with 2 X on cation sites, in a cell of 32 formula units, as a (111) film at -3% strain: the element X changes", "ZrO2 with 2 Ti on cation sites, in a cell of 32 formula units, as a (111) film: the strain changes"], "method": "Plane-wave PAW DFT in our DFT code, at 0 K, in a neutral periodic cell of 32 formula units, Zr30Ti2O64, with a smooth cutoff centred at 570 eV (510 in HSE06). Structures were searched with the learned potential PET-MAD, and relaxed on the forces of r²SCAN+rVV10. The cations are in one fixed quasi-random arrangement. The search for the tetragonal phase leans against forms in which Hf and Zr lose their eighth bond, so such a form can lie lower. The film is a bulk cell with no surfaces, whose plane is held at this strain from the same composition's stress-free polar phase (positive is tensile). It can stretch and shear out of that plane. The other phases are clamped to that plane, each in the lowest of the orientations that fit it best. One that wasn't found may last in an orientation that fits less well. Values in r²SCAN, PBEsol and LDA are each relaxed again in that functional, on its own lattice. Gaps are between the last filled and the first empty level on four k-points that include Γ, after a search for lower electronic states, and HSE06's are on the r²SCAN+rVV10 structures. Optical permittivities and Born charges are by perturbation theory, on k-points that our DFT code refines. The ions' harmonic response, the stiffness and the Berry phases are by finite differences on the k-point (¼, ¼, ¼).", "definitions": "Permittivities are relative and at fixed strain, stiffnesses are at fixed field, and piezoelectric constants are the proper ones. All are those of one domain, with no part from moving walls, hopping defects or a change of phase. Axes 1, 2 and 3 are x, y and z, which lie along or near each cell's a, b and c. In the polar phase a is the long axis, and c points along the polarisation as counted from the fluorite structure. The tetragonal phase has a cell like the fluorite's, and its fourfold axis is that of its largest shift, which is usually a. d33f is along the normal of the film, with the plane across it clamped. A mean is a third of the trace. Stiffnesses are the slopes of the stress in the strained state, and C13 is that of σ3. The effective polar frequency is that at which one vibration with all the Born charges' strength would give the ions' part of the permittivity. The shifts are means along axis 3, for a field or a strain along it, and linearity is tested only there. Coordinations are Hoppe's effective ones.", "known_errors": ["Mean errors of r²SCAN+rVV10 against measurements at room temperature, with marks that were set beforehand: monoclinic and polar fluorites' static permittivity, 17% on 4 values (mark 25%); bulk yttria-stabilised zirconia's static permittivity, 21% on 4 values (mark 20%) and 44% on 1 change with doping, which misses; doped tetragonal and cubic films' static permittivity, 41% on 6 values (mark 25%), which misses; yttria-stabilised zirconia's optical permittivity, 9% on 1 value (mark 10%).", "For HfO2 and its alloys alone, the sizes were off by these amounts: static permittivity −31 to +145% (8 values).", "For ZrO2 and its alloys alone, the sizes were off by these amounts: static permittivity −11 to +27% (6 values); optical permittivity +9% (1 value).", "Laboratories differ by up to about half on these permittivities. Stiffnesses, piezoelectric constants, strained films and uncompensated vacancies weren't checked against measurements.", "Against denser k-meshes, in one or two doped cells, the semilocal permittivities, stiffnesses and e33 moved by 0.2% at most, and the shears' e by under 2%, but the one k-point splits tetragonal HfO2's two equal principal values by up to 6%.", "In 16 polar cells VASP, along our DFT code's patterns of shifts, differed on average by 2.9% in the ions' part of ε33, 3.7% in e33 and 0.6% in C33.", "In 3 doped hafnias, the standard deviation between two or three quasi-random arrangements was 0 to 2% in the monoclinic phase's mean static permittivity, 1 to 5% in the polar one's, 18 to 39% in the tetragonal one's and 7 to 43% in e33.", "In 5 doped zirconias, the standard deviation between two or three quasi-random arrangements was 0 to 1% in the monoclinic phase's mean static permittivity, 1 to 10% in the polar one's, 2 to 7% in the tetragonal one's and 3 to 32% in e33."], "doubts": ["Some of these results are doubtful; see the notes after them."], "phases": {"polar orthorhombic (Pca2₁)": {"mean_static_permittivity": {"r²SCAN+rVV10": 25.1, "r²SCAN": 26.0, "PBEsol": 26.3, "LDA": 24.6}, "static_permittivity_normal_to_the_film": {"r²SCAN+rVV10": 27.2, "r²SCAN": 28.3, "PBEsol": 28.6, "LDA": 26.5}, "static_permittivity_11_22_33": {"r²SCAN+rVV10": [21.2, 25.7, 28.4], "r²SCAN": [21.8, 26.8, 29.2], "PBEsol": [22.4, 27.7, 28.8], "LDA": [21.0, 25.8, 27.0]}, "mean_optical_permittivity": {"r²SCAN+rVV10": 5.2, "r²SCAN": 5.17, "PBEsol": 5.67, "LDA": 5.66}, "e33_C_per_m2": {"r²SCAN+rVV10": -2.77, "r²SCAN": -2.45, "PBEsol": -2.59, "LDA": -3.0}, "e31_C_per_m2": {"r²SCAN+rVV10": -1.43, "r²SCAN": -1.67, "PBEsol": -1.29, "LDA": -1.04}, "e32_C_per_m2": {"r²SCAN+rVV10": -2.51, "r²SCAN": -2.49, "PBEsol": -2.35, "LDA": -2.29}, "e15_C_per_m2": {"r²SCAN+rVV10": -0.21, "r²SCAN": -0.26, "PBEsol": -0.21, "LDA": -0.15}, "e24_C_per_m2": {"r²SCAN+rVV10": 0.83, "r²SCAN": 0.86, "PBEsol": 0.89, "LDA": 0.87}, "d33f_pm_per_V": {"r²SCAN+rVV10": -3.96, "r²SCAN": -4.44, "PBEsol": -3.84, "LDA": -3.5}, "C11_C22_C33_GPa": {"r²SCAN+rVV10": [438, 395, 352], "r²SCAN": [417, 395, 368], "PBEsol": [423, 384, 345], "LDA": [457, 402, 340]}, "C23_C13_C12_GPa": {"r²SCAN+rVV10": [125, 133, 186], "r²SCAN": [127, 126, 172], "PBEsol": [126, 135, 183], "LDA": [132, 150, 207]}, "C44_C55_C66_GPa": {"r²SCAN+rVV10": [89, 101, 138], "r²SCAN": [87, 94, 132], "PBEsol": [82, 94, 131], "LDA": [88, 104, 142]}, "gap_eV": {"r²SCAN+rVV10": 3.51, "r²SCAN": 3.48, "PBEsol": 3.1, "LDA": 3.14, "HSE06": 4.77}, "lattice_constants_A": {"r²SCAN+rVV10": [5.19, 4.988, 5.015], "r²SCAN": [5.208, 5.0, 5.032], "PBEsol": [5.177, 4.978, 5.005], "LDA": [5.133, 4.943, 4.962]}, "what_explains_them_in_r²SCAN+rVV10": {"angles_deg": [87.8, 88.0, 88.0], "volume_per_cation_site_A3": 32.39, "density_g_per_cm3": 6.178, "by_element": {"Ti": {"coordination": 6.2, "bond_A": 2.012, "bader_charge_e": 2.35, "mean_born_charge_e": 5.24, "shift_against_O_pm_per_MV_per_cm": 0.8, "shift_against_O_pm_per_percent_of_strain": -1.07}, "Zr": {"coordination": 6.7, "bond_A": 2.122, "bader_charge_e": 2.68, "mean_born_charge_e": 5.39, "shift_against_O_pm_per_MV_per_cm": 0.95, "shift_against_O_pm_per_percent_of_strain": -1.77}, "O": {"coordination": 3.4, "bond_A": 2.112, "bader_charge_e": -1.33, "mean_born_charge_e": -2.69}}, "mean_stress_in_the_plane_GPa": -12.9, "anions'_mean_polar_shift_A": 0.316, "effective_polar_frequency_per_cm": 317, "ions'_part_of_the_permittivity_33": {"linear": 23.4, "between fields of ±1 MV/cm": 23.4}, "with_the_ions_clamped": {"e33_C_per_m2": 0.67, "C33_GPa": 450}, "ions'_part_of_e33_C_per_m2": {"linear": -3.44, "between strains of ±0.5%": -3.45}}}, "tetragonal (P4₂/nmc)": {"orientation": "It has its fourfold axis at about 55° to the film's normal.", "mean_static_permittivity": {"r²SCAN+rVV10": 32.9, "r²SCAN": 36.5, "PBEsol": 50.8, "LDA": 32.8}, "static_permittivity_normal_to_the_film": {"r²SCAN+rVV10": 34.6, "r²SCAN": 38.7, "PBEsol": 70.7, "LDA": 37.4}, "static_permittivity's_principal_values": {"r²SCAN+rVV10": [16.9, 37.1, 44.7], "r²SCAN": [16.8, 41.7, 51.0], "PBEsol": [17.9, 40.0, 94.6], "LDA": [19.5, 34.6, 44.3]}, "mean_optical_permittivity": {"r²SCAN+rVV10": 5.03, "r²SCAN": 4.98, "PBEsol": 5.46, "LDA": 5.58}, "gap_eV": {"r²SCAN+rVV10": 3.8, "r²SCAN": 3.81, "PBEsol": 3.39, "LDA": 3.41, "HSE06": 5.07}, "lattice_constants_A": {"r²SCAN+rVV10": [5.296, 5.085, 5.093], "r²SCAN": [5.336, 5.102, 5.112], "PBEsol": [5.294, 5.083, 5.093], "LDA": [5.15, 5.013, 5.021]}, "share_of_Hf_and_Zr_with_eight_bonds_of_those_that_vacancies_allow": {"r²SCAN+rVV10": 0.33, "r²SCAN": 0.2, "PBEsol": 0.33, "LDA": 0.8}, "what_explains_them_in_r²SCAN+rVV10": {"angles_deg": [85.9, 86.0, 85.8], "volume_per_cation_site_A3": 34.04, "density_g_per_cm3": 5.879, "by_element": {"Ti": {"coordination": 4.5, "bond_A": 1.909, "bader_charge_e": 2.34, "mean_born_charge_e": 5.18, "shift_against_O_pm_per_MV_per_cm": 1.62}, "Zr": {"coordination": 6.4, "bond_A": 2.133, "bader_charge_e": 2.69, "mean_born_charge_e": 5.32, "shift_against_O_pm_per_MV_per_cm": 1.58}, "O": {"coordination": 3.1, "bond_A": 2.116, "bader_charge_e": -1.33, "mean_born_charge_e": -2.66}}, "mean_stress_in_the_plane_GPa": -0.7, "anions'_mean_tetragonal_shift_along_a_b_c_A": [0.33, 0.0, 0.05], "effective_polar_frequency_per_cm": 258, "ions'_part_of_the_permittivity_33": {"linear": 36.0, "between fields of ±1 MV/cm": 37.3}}}, "monoclinic (P2₁/c)": {"not_found": "It relaxed to a structure nearer to the tetragonal phase. It ended 0.33 Å rms from the pure tetragonal phase, with 0 atoms over 0.7 Å from its sites, and 37% of the way to the monoclinic phase."}}, "changes": {"from": "ZrO2 with Ti on 6.25% of the cation sites, as a (111) film at 0% biaxial strain", "the polar phase's static permittivity normal to the film": {"r²SCAN+rVV10": 0.1, "r²SCAN": 0.0, "PBEsol": 0.1, "LDA": 0.2, "methods_agree_on_the_sign": "too close to tell"}, "the polar phase's e33, in C/m²": {"r²SCAN+rVV10": -0.6, "r²SCAN": -0.43, "PBEsol": -0.6, "LDA": -1.04, "methods_agree_on_the_sign": "yes"}, "the polar phase's d33 with its plane clamped, in pm/V": {"r²SCAN+rVV10": -1.67, "r²SCAN": -1.48, "PBEsol": -1.99, "LDA": -2.17, "methods_agree_on_the_sign": "yes"}, "the tetragonal phase's static permittivity normal to the film, with its fourfold axis at about 55° to the film's normal": {"r²SCAN+rVV10": -3.4, "r²SCAN": -2.0, "PBEsol": 30.1, "LDA": -0.1, "methods_agree_on_the_sign": "no", "note": "In at least one method the other case's tetragonal cell is far from its pure phase."}}, "r²SCAN+rVV10_structure_of_the_polar_phase": {"cell_A": [[10.377, 0.194, 0.195], [0.164, 9.972, 0.195], [0.164, 0.194, 10.026]], "fractional_positions": {"Ti": "0.9844 0.9967 0.9996; 0.7668 0.4899 0.7494", "Zr": "0.9846 0.9931 0.4992; 0.0144 0.7589 0.7536; 0.0159 0.7595 0.2509; 0.9838 0.4926 0.9966; 0.9830 0.4935 0.5028; 0.0133 0.2570 0.7529; 0.0160 0.2579 0.2529; 0.7657 0.9871 0.7504; 0.7668 0.9901 0.2456; 0.7363 0.7591 0.0008; 0.7346 0.7582 0.5002; 0.7655 0.4876 0.2495; 0.7350 0.2596 0.9984; 0.7344 0.2626 0.5043; 0.4863 0.9913 0.9970; 0.4860 0.9930 0.4990; 0.5158 0.7551 0.7494; 0.5165 0.7578 0.2521; 0.4867 0.4926 0.9978; 0.4854 0.4932 0.4996; 0.5179 0.2602 0.7522; 0.5170 0.2579 0.2521; 0.2635 0.9890 0.7499; 0.2647 0.9880 0.2483; 0.2307 0.7623 0.0021; 0.2333 0.7604 0.5010; 0.2636 0.4888 0.7490; 0.2646 0.4884 0.2470; 0.2342 0.2573 0.9979; 0.2335 0.2608 0.5015", "O": "0.8687 0.8514 0.8745; 0.8814 0.8514 0.6232; 0.8691 0.8543 0.3739; 0.8874 0.8563 0.1189; 0.9306 0.5830 0.8078; 0.8091 0.5832 0.5737; 0.9328 0.5868 0.3163; 0.8147 0.5861 0.0672; 0.8646 0.3601 0.8717; 0.8785 0.3529 0.6277; 0.8709 0.3530 0.3766; 0.8829 0.3488 0.1222; 0.9372 0.0831 0.8212; 0.8147 0.0877 0.5683; 0.9354 0.0854 0.3126; 0.8202 0.0829 0.0583; 0.6186 0.8868 0.8715; 0.6328 0.8953 0.6239; 0.6193 0.8952 0.3719; 0.6338 0.8946 0.1229; 0.6885 0.6475 0.8096; 0.5593 0.6663 0.5579; 0.6876 0.6614 0.3148; 0.5635 0.6624 0.0613; 0.6219 0.3958 0.8709; 0.6343 0.4013 0.6285; 0.6190 0.3945 0.3747; 0.6326 0.3951 0.1240; 0.6869 0.1598 0.8166; 0.5631 0.1649 0.5631; 0.6894 0.1630 0.3142; 0.5653 0.1602 0.0637; 0.3683 0.8522 0.8752; 0.3811 0.8513 0.6249; 0.3703 0.8533 0.3760; 0.3818 0.8510 0.1240; 0.4341 0.5831 0.8085; 0.3116 0.5848 0.5633; 0.4355 0.5836 0.3096; 0.3132 0.5854 0.0615; 0.3701 0.3531 0.8761; 0.3814 0.3514 0.6248; 0.3697 0.3535 0.3757; 0.3825 0.3504 0.1234; 0.4368 0.0839 0.8105; 0.3125 0.0846 0.5624; 0.4357 0.0844 0.3106; 0.3143 0.0844 0.0623; 0.1120 0.9002 0.8792; 0.1306 0.8960 0.6267; 0.1186 0.8948 0.3740; 0.1290 0.8985 0.1242; 0.1848 0.6637 0.8160; 0.0612 0.6637 0.5633; 0.1882 0.6637 0.3127; 0.0625 0.6593 0.0653; 0.1166 0.3932 0.8726; 0.1301 0.3964 0.6249; 0.1175 0.3956 0.3734; 0.1311 0.3902 0.1225; 0.1904 0.1665 0.8094; 0.0609 0.1634 0.5640; 0.1873 0.1629 0.3132; 0.0603 0.1500 0.0565"}}, "notes_on_the_results": {"doubts": ["In r²SCAN+rVV10, r²SCAN and PBEsol the tetragonal cell has distorted with the cell's own period, and only 20 to 33% of the Hf and Zr that could have eight bonds keep them. That can halve its permittivity. The other methods are in a less distorted form."]}, "run_times": ["one phase's search with PET-MAD, and its r²SCAN+rVV10 relaxations in our DFT code, 3 runs (96 atoms): 182 to 256 s each on 4 vCPUs (AMD EPYC).", "one phase's search with PET-MAD, and its r²SCAN+rVV10 relaxations in our DFT code, 3 runs (96 atoms): 153 to 259 s each on 8 vCPUs (AMD EPYC).", "one phase's r²SCAN+rVV10 relaxations in our DFT code as a clamped film, with starts and steps from PET-MAD, 3 runs (96 atoms): 254 to 282 s each on 8 vCPUs (AMD EPYC, AMD EPYC 9755).", "r²SCAN+rVV10 relaxations and responses to fields and strains, for 2 phases, in our DFT code (96 atoms): 3,109 s on 16 vCPUs (Intel Xeon).", "the phases relaxed again in r²SCAN, in our DFT code, with steps from PET-MAD (96 atoms): 390 s on 8 vCPUs (Intel Xeon).", "r²SCAN relaxations and responses to fields and strains, for 2 phases, in our DFT code (96 atoms): 764 s on 16 vCPUs (AMD EPYC).", "the phases relaxed again in PBEsol, in our DFT code, with steps from PET-MAD (96 atoms): 141 s on 8 vCPUs (AMD EPYC).", "PBEsol relaxations and responses to fields and strains, for 2 phases, in our DFT code (96 atoms): 713 s on 16 vCPUs (AMD EPYC).", "the phases relaxed again in LDA, in our DFT code, with steps from PET-MAD (96 atoms): 179 s on 8 vCPUs (Intel Xeon).", "LDA relaxations and responses to fields and strains, for 2 phases, in our DFT code (96 atoms): 2,930 s on 16 vCPUs (Intel Xeon).", "HSE06 single points in our DFT code, with a search for lower electronic states (96 atoms): 639 s on 16 vCPUs (Intel Xeon)."]}